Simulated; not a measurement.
{"formula": "Ba2ZrO4", "space_group": "Pbam", "property": "Bader charges", "method": {"name": "r²SCAN, with Bader's analysis of the density", "program": "our DFT code", "known_error": "In our tests on over 100 crystals, our DFT code's and VASP's mean charges of an element differed by 0.01 e in the median, and by about 0.3 e at most, in perchlorates, where our DFT code's match a calculation with all the electrons."}, "notes": ["A Bader charge is not an oxidation state: in a salt it's usually smaller, and in an alloy it also counts how the atoms share the space.", "Our own script averages the atoms' charges, and gives any maximum of the density on a bond between two like atoms of a non-metal or metalloid to those atoms.", "The remaining notes are on the crystal's structure and ground state.", "The gap in r²SCAN is typically 20 to 30% too narrow, by our tests."], "structure": {"cell": {"a": 6.436, "b": 10.703, "c": 3.453}, "sites": [["Ba", "4g", 0.0628, 0.3228, 0], ["Zr", "2b", 0, 0, 0.5], ["O", "4g", 0.1985, 0.0474, 0], ["O", "4h", 0.1279, 0.8227, 0.5]], "relaxed_in": "r²SCAN", "starting_structure": "a guess, made by putting other elements into a known structure and scaling its cell"}, "values": {"mean_charges_e": {"Ba": 1.53, "Zr": 2.62, "O": -1.42}, "mean_basin_volumes_Å3": {"Ba": 23.2, "Zr": 10.8, "O": 15.4}}, "ground_state": {"method": "r²SCAN", "program": "our DFT code", "energy_above_hull_meV_per_atom": 120, "magnetic_order": "none"}, "notes_on_the_results": {"notes": ["The remaining notes are on the crystal's structure and ground state.", "The crystal lies 120 meV per atom above another structure of this formula, a measured one (COD 1534861) in space group I4/mmm."]}, "run_times": {"this_property": ["Our DFT code, r²SCAN single point with Bader charges (14 atoms, 162 k-points): 19 s on 4 vCPUs (AMD EPYC)."]}}